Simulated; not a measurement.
{"fragment": "H2O", "formula": "H2O", "covered_by": "AlCl*, 3 in the cell, or 3.0 a nm²", "face": "RhAl(110)", "about": "Part of a network of reactions for the thermal atomic layer deposition of RhAl on itself. The slab was cut from the crystal at rev-vdW-DF2's lattice (a = 2.990 Å), and is 6.4 Å thick, with its lowest 50% of atoms held and Al and Rh outermost. In rev-vdW-DF2 it had the lowest surface energy of 8 endings of 5 low-index faces that aren't polar, each in its smallest cell, at chemical potentials midway between those of the film's equilibria with its two neighbouring solids. In rev-vdW-DF2's tests of this slab with Cl, CO and an adatom, a finer k-mesh than the energies' moved an energy of adsorption by up to 0.04 eV (2.3%), a wider cell (where the site was the same) by 0.009 eV (0.5%), and more held layers by 0.06 eV (3.7%), where the percentages are of those energies' mean size.", "method": "Plane-wave PAW DFT in our DFT code. rev-vdW-DF2 made the structures and vibrations, from starts that learned potentials proposed, and r²SCAN+rVV10, optB88-vdW and RPBE are single points on those structures. optB88-vdW is close kin to rev-vdW-DF2, so their agreement shows little. RPBE has no dispersion, so it binds large fragments too weakly, to the slab and to each other. A star marks what is adsorbed. Energies are electronic, with no zero-point energy unless they say so. PET-MAD ran with D3 dispersion. The slab is Al32Rh32, with its lowest 32 atoms held, in a cell of 1.01 nm² by 22.5 Å, with a dipole correction. Its k-mesh is 2×2 shifted for structures and 3×3 for energies, which are extrapolated from a Gaussian smearing of 0.2 eV. Each energy had a search for lower electronic states. rev-vdW-DF2's also tested for a magnet, and the other methods have spin only where it found one. In a bond or a structure the slab's atoms are marked (s) and the layer's (l), and z is from the slab's highest atom under the layer alone. Atoms count as bonded within 1.22 times the sum of their covalent radii plus 0.1 Å, and hollows of different stacking aren't told apart. Wavenumbers are with the slab held still, so by the reduced mass the stretch of a bond to one of its atoms is too low, by up to about half where that atom is much the lighter. The layer is held still too, so the stretch of a heavy atom's bond to one of its light atoms can be several times too low. The layer's copies are spectators, and whatever the equation names is added to them. Every structure has that same count, which stay whole on the slab but are arranged anew, and its energy is taken against the layer alone, as its own search arranged it, which needn't be the lowest way. What is added can squeeze the spectators into the rest of a small cell, which can cost more than on a wide face at this coverage. Only a metal atom that is added, bare or in a complex, may bond to spectators, and not if one of its ligands is their like. Any other bond to one counts as another species, and so as another step. Whether such a layer would form, or last at a process's temperature, isn't tested here.", "the_layer_alone_in_rev-vdW-DF2": {"copies_by_their_bonds": {"Al to 2 Al and 2 Rh": 3}}, "known_errors": ["Against 9 binding energies of H, O and small molecules on Ru, Rh and Ir, derived from measurements, the mean absolute error was 0.33 eV (29% of the mean size) in rev-vdW-DF2, 0.49 (43%) in r²SCAN+rVV10, 0.33 (29%) in optB88-vdW and 0.29 (25%) in RPBE. In rev-vdW-DF2, all of them were too strong. RPBE's error is mostly that of NH₃ and two alkanes, which it binds too weakly or not at all. In rev-vdW-DF2, 7 differences between them of over 0.2 eV (0.61 on average) were 25% off, and 100% had the right sign. So rev-vdW-DF2 missed our pass mark (0.2 eV and 25%, with differences under 50% off and 85% right in sign). Trends between faces are barely tested. No measured case had a halogen, a precursor or a large ligand, or was on Mo or a compound.", "That check is of clean faces. Among spectators only two values were checked, water's binding among O on Ru and CO's barrier to burning among O on Rh (with 0.44 of a layer, against the measured 0.5), and the mean absolute error was 0.18 eV (20% of the mean size) in rev-vdW-DF2, 0.33 (37%) in r²SCAN+rVV10, 0.18 (21%) in optB88-vdW and 0.27 (30%) in RPBE. These are too few for a pass.", "A lower arrangement may exist. A fragment that is no step's reactant has seldom had such a start.", "Of 161 random states and tops on covered faces, a search twice as long from another seed found one lower by over 0.1 eV for 29 (18%), by 1.12 eV at most, and only a higher one for 25. It found one for 1 of the 2 that had none.", "In 14 random cases with no spin in the narrower cells, VASP's r²SCAN+rVV10 gave the saddles' heights over their two ends within 0.008 eV of this program's on average (1.0% of their mean size), and 0.04 eV at worst."], "search": "The learned potential PET-MAD relaxed 72 starts, and then 32 changes to the lowest. Some were set aside, as it bonded to a spectator (16 starts). Another learned potential relaxed the lowest again. DFT relaxed 4 of the proposed structures.", "reaction": "H2O(g) → H2O*", "its_energy_eV": {"covered": {"rev-vdW-DF2": -0.69, "r²SCAN+rVV10": -0.82, "optB88-vdW": -0.74, "RPBE": -0.22, "range": "0.60 eV, 97% of their mean size (0.13 eV without RPBE)", "signs": "agree"}, "clean": {"rev-vdW-DF2": -0.53, "r²SCAN+rVV10": -0.6, "optB88-vdW": -0.55, "RPBE": -0.17}}, "rise_from_the_clean_face_eV": {"rev-vdW-DF2": -0.16, "r²SCAN+rVV10": -0.22, "optB88-vdW": -0.19, "RPBE": -0.05, "range": "0.17 eV, 110% of their mean size (0.06 eV without RPBE)", "signs": "agree"}, "in_rev-vdW-DF2": {"bonded": "O to 1 Al", "bonded_on_the_clean_face": "O to 1 Al", "bonds_to_the_slab_Å": {"O1–Al(s)": [1.98]}, "own_bonds_Å": {"O1–H2": 0.98, "O1–H3": 0.99}, "bader_charge_e": -0.09, "bader_charges_e": {"O1": -1.3, "H2": 0.6, "H3": 0.6}, "work_function_eV": {"the_layer_alone": 5.72, "with_it": 5.04}, "to_the_nearest_spectators_Å": ["H3–Cl(l) 2.35", "H2–Cl(l) 2.40", "O1–Al(l) 6.16"], "structure_Å": "O1 0.00 0.00 2.40; H2 -0.16 0.81 2.94; H3 0.17 -0.78 2.98; Al(s) -0.03 -0.04 0.42; Cl(l) 0.06 -2.97 3.83; Cl(l) 0.02 3.05 3.79; Al(l) 5.06 3.48 1.81"}, "run_times": ["a search for a fragment's layers with the learned potential PET-MAD (86 atoms): 1,918 s on 16 vCPUs (AMD EPYC).", "anneals by molecular dynamics, and relaxations with a learned potential, and not DFT (70 atoms): 105 s on one shared H100.", "relaxations with a learned potential, and not DFT, 2 runs (70 to 73 atoms): 1 to 3 s each on one shared H100.", "rev-vdW-DF2 relaxation of a slab in our DFT code, 9 runs (70 to 73 atoms): 33 to 129 s each on 16 vCPUs (AMD EPYC, Intel Xeon).", "rev-vdW-DF2 single point on a slab in our DFT code, with a search for lower electronic states, 4 runs (70 to 73 atoms): 18 to 523 s each on 16 vCPUs (AMD EPYC, Intel Xeon).", "a search for a fragment's poses with the learned potential PET-MAD (67 atoms): 60 s on 16 vCPUs (AMD EPYC).", "a search for a fragment's poses among spectators with the learned potential PET-MAD (73 atoms): 171 s on 16 vCPUs (AMD EPYC).", "r²SCAN+rVV10 single point on a slab in our DFT code, with a search for lower electronic states, 2 runs (70 to 73 atoms): 230 to 346 s each on 16 vCPUs (Intel Xeon).", "optB88-vdW single point on a slab in our DFT code, with a search for lower electronic states, 2 runs (70 to 73 atoms): 29 to 165 s each on 16 vCPUs (AMD EPYC, Intel Xeon).", "RPBE single point on a slab in our DFT code, with a search for lower electronic states, 2 runs (70 to 73 atoms): 42 to 127 s each on 16 vCPUs (Intel Xeon).", "rev-vdW-DF2 force constants of an adsorbate by finite differences in our DFT code (73 atoms): 315 s on 16 vCPUs (Intel Xeon)."]}